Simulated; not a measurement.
{"property": "capture of carriers at a defect's level", "host": "polar orthorhombic HfO₂", "formula": "HfO2", "space_group": "Pca2_1", "defect": "a vacancy of Hf", "symbol": "v_Hf", "level": "(0/-1)", "series": ["Capture at the levels of v_Hf in polar orthorhombic HfO₂", "Capture at the (0/-1) level of v_Hf in polar orthorhombic HfO₂, alone and with a neighbouring defect", "Capture at the (0/-1) level of defects on a site of Hf in polar orthorhombic HfO₂", "Capture at the (0/-1) level of a vacancy on a cation's site, in several hosts"], "method": "Every value is calculated by DFT, and not measured, in our plane-wave PAW DFT code. Each is under its method's name: the screened hybrid HSE06; DD-r²SCAN, which is r²SCAN with a share of 1/ε∞ = 0.212 of unscreened exact exchange; the middle-range hybrid HISS; or plain r²SCAN, whose gap is too narrow. The cell has 144 sites, on r²SCAN's lattice, with one mean-value k-point and smooth cutoffs centred on 510 eV (HSE06 and HISS) and 540 eV (DD-r²SCAN and r²SCAN). Each charge's start came from a search of many sites, shapes and spins in r²SCAN and HSE06, on an earlier build. HSE06 relaxed those starts. To find two states that a downhill path joins, one charge's structure is then given the other charge and relaxed. Each method relaxed both states at those spins, and followed each along the line through the minima, with closed shells kept unpolarised. Lower electronic states were searched for at both minima's structures, and not at the other points. The points take a looser SCF tolerance than the default, which moved a test's energy by under 0.2 meV. Where the carrier leaves its orbital on the defect, the difference of the two curves is extended as a straight line. Levels have Kumagai and Oba's correction (Phys. Rev. B 89, 195205), and count from that method's own band edges. The ions beyond the cell are added, as a second vibration that a point charge displaces, to the relaxation energies, Huang–Rhys factors, light, barriers and cross-sections. Cross-sections follow Alkauskas, Yan and Van de Walle (Phys. Rev. B 90, 075202), on each method's anharmonic curves. All take HSE06's electron–phonon coupling with the bands within 26 meV of the edge, uncorrected for the cell's charge, and a point charge's Sommerfeld factor at HSE06's harmonic mean mass. That analysis is by our own code. There is no spin–orbit coupling, dispersion term, vibrational entropy or narrowing of the gap by vibrations.", "lab_check": {"result": "This kind missed most of the marks that were set before it was compared with measurements. Only its levels passed. The figures are HSE06's, mostly for Si, Ge and GaN, and no gate oxide or silicon nitride was checked.", "levels": "Passed in HSE06 and DD-r²SCAN, and missed in the other two. 55 of 57 were found, and missed by 0.13 eV on average (10% of the gap), and by up to 0.67. DD-r²SCAN's missed by 0.13, HISS's by 0.18 and r²SCAN's by 0.28. Differences within a host missed by 0.14 eV, which is 90% of their mean size, though those over 0.2 eV had the right sign in 93% of pairs. The only three in oxides (Ga₂O₃ and ZnO) were all about 0.4 eV too shallow (34 to 71% of their depth). HSE06's gaps of GaN and AlN are 8% too narrow, and the other hybrids' 5 to 16% too wide. Oxides' gaps may be further off.", "relaxation_energies": "Missed. 20 were too large by 0.17 eV on average (53% of the measured mean), as an offset and not a factor, and the other hybrids' were larger still. In GaN about 0.07 eV of that comes from how the measured ones are defined. Changes within a host were good to 28%, and those over 0.1 eV had the right sign in 96% of pairs. Ten phonon energies were 37% too low, largely as they leave out the ions beyond the cell.", "light": "Missed. All 16 energies were too low, by 0.45 eV on average (17%; DD-r²SCAN's missed by 12% and HISS's by 11%) and by up to 1.3 in ZnO, though changes over 0.2 eV within a host all had the right sign. Ten widths in GaN were within 11% on average, but their order was unreliable.", "cross_sections": "Missed badly. 30 of 44 got a value. The 16 that release under three times their relaxation energy were off by a median factor of 10, and by up to 10⁵. The other 14 were off by a median factor of about 6,000, and by up to 10¹⁰ or more, nearly all too low, as were all 7 at attractive centres.", "barriers": "Missed. The cross-sections' own had a value for only 11, which missed by 0.02 eV on average, or as much as their size. Of the 16 classical barriers on the curves, 8 were under 0.1 eV, and the rest were 0.12 to 2.3 eV. So a high barrier or a small cross-section here doesn't show that the real capture is slow."}, "known_error": "A random sample, of 69 levels of 25 defects, was repeated in HSE06 in a cell about twice as large, at one k-point. In gaps over 2 eV the levels moved by 0.3% of the gap on average, the relaxation energies by 1.5% of their mean and the barriers by 5% of theirs. In narrower gaps those were 1.3%, 7% and 27%, the last mostly in a few cases. Cross-sections typically moved under twofold, but at worst by over 10⁵ (in Ge). By the later, fuller set of those repeats, about one in nine distances between the minima, and one in seven Huang–Rhys factors, moved by 10% or more. Searching 26 crossings in all coordinates changed their barriers by about 20% of their mean, and lowered 5 by over 0.1 eV. In a small cell, VASP's HSE06 repeated 172 sums of the two relaxation energies to 0.3% of their mean in the wider gaps, and to 0.5% in the narrower. In one more it ended in another electronic state, and was 55% higher. A barrier that rests on an extended curve is rough. Searching 61 defects again, with three times the random moves, found a lower state at 7 of their 183 stable charges (4%).", "definitions": "Q is the mass-weighted distance along the straight line from the higher charge's minimum (x = 0) to the lower's (x = 1). A charge's relaxation energy is its energy at the other's structure above its own minimum. Its phonon energy is from the cell's curvature along Q about that minimum, and its Huang–Rhys factor counts the phonons in its relaxation. A barrier on the curves is the least classical energy at which the two states meet, with the carrier at its band's edge. Tunnelling or a crossing off the line can make a real activation energy far lower, and a repulsive centre's field adds to it. Marcus's is (released − λ)²/4λ, for the mean relaxation energy λ, where the two are within twofold. A capture is inverted if it releases more than the final charge's relaxation energy. Light's energies are vertical ones, between the level and that band's edge. They're given where they lie in the gap and both charges keep the carrier on the defect, and don't show that it glows. A width is at half height, for a Gaussian. It takes one vibration along the line for all those in the cell, and so is narrower than they would give wherever soft and stiff ones both take part. A cross-section is for direct capture by many phonons alone, into one final structure, and is the coefficient over √(3kT/m), with the density-of-states mass. It leaves out capture through excited or hydrogen-like states, other vibrations, Auger capture and light, so a real one can be far larger. The carrier is taken to be in its band, though many oxides trap holes by themselves. A host's atom between the sites, with an empty site beside it, has sometimes just swung aside by about 1 Å, with its bonds whole. A small v is a vacancy.", "notes_with_values_in_HSE06_unless_they_name_another_method": ["Some of these results are doubtful; see the notes after them."], "band_gap_eV": {"HSE06": 6.09, "DD-r²SCAN": 6.88, "HISS": 6.97, "r²SCAN": 4.94}, "level_above_valence_band_eV": {"HSE06": 1.61, "DD-r²SCAN": 1.82, "HISS": 2.13, "r²SCAN": 0.7}, "distance_between_the_minima_u½Å": {"HSE06": 6.4, "DD-r²SCAN": 6.36, "HISS": 6.33, "r²SCAN": 6.47}, "longest_move_of_an_atom_Å": {"HSE06": 1.05, "DD-r²SCAN": 1.05, "HISS": 1.05, "r²SCAN": 1.08}, "part_of_each_relaxation_energy_from_ions_beyond_the_cell_eV": 0.29, "states": [{"charge": 0, "net_spin_μB": 0, "structure_in_HSE06": "One O lies between the sites, with 2 O at 1.42 to 1.43 Å. A 3-fold site of O is empty, 1.75 Å from the O. A 7-fold site of Hf is empty, 1.05 Å from the O. The two empty sites are 2.03 Å apart.", "relaxation_energy_eV": {"HSE06": 2.41, "DD-r²SCAN": 2.52, "HISS": 3.08, "r²SCAN": 1.37}, "phonon_energy_meV": {"HSE06": 82, "DD-r²SCAN": 82, "HISS": 92, "r²SCAN": 70}, "Huang_Rhys_factor": {"HSE06": 29.0, "DD-r²SCAN": 31.0, "HISS": 34.0, "r²SCAN": 19.0}}, {"charge": -1, "net_spin_μB": 1, "structure_in_HSE06": "One O lies between the sites, with 1 O at 1.31 Å and 1 Hf at 2.40 Å. A 3-fold site of O is empty, 1.08 Å from the O. A 7-fold site of Hf is empty, 1.59 Å from the O. The two empty sites are 2.03 Å apart.", "relaxation_energy_eV": {"HSE06": 4.17, "DD-r²SCAN": 4.39, "HISS": 4.59, "r²SCAN": 3.83}, "phonon_energy_meV": {"HSE06": 32, "DD-r²SCAN": 32, "HISS": 33, "r²SCAN": 31}, "Huang_Rhys_factor": {"HSE06": 130.0, "DD-r²SCAN": 130.0, "HISS": 130.0, "r²SCAN": 120.0}}], "electron_capture": {"reaction": "v_Hf(0) + e⁻ → v_Hf(-1)", "centre": "neutral", "energy_released_eV": {"HSE06": 4.48, "DD-r²SCAN": 5.05, "HISS": 4.84, "r²SCAN": 4.24}, "barrier_rests_on_an_extended_curve_in": "HSE06, DD-r²SCAN, HISS and r²SCAN", "barrier_on_the_curves_eV": {"HSE06": 0.0, "DD-r²SCAN": "0.0 to 0.1, by where the extension begins", "HISS": 0.01, "r²SCAN": 0.0}, "Marcus's_barrier_eV": {"HSE06": 0.11, "DD-r²SCAN": 0.18, "HISS": 0.07}, "emitted_light_eV": {"HSE06": 0.31, "DD-r²SCAN": 0.66, "HISS": 0.25, "r²SCAN": 0.41}, "no_cross_section": "No usable electron–phonon coupling was obtained."}, "hole_capture": {"reaction": "v_Hf(-1) + h⁺ → v_Hf(0)", "centre": "attractive", "energy_released_eV": {"HSE06": 1.61, "DD-r²SCAN": 1.82, "HISS": 2.13, "r²SCAN": 0.7}, "Marcus's_barrier_eV": {"HSE06": 0.21, "DD-r²SCAN": 0.19, "HISS": 0.19}, "absorbed_light_that_frees_the_carrier_eV": {"HSE06": 5.77, "DD-r²SCAN": 6.21, "HISS": 6.72, "r²SCAN": 4.53}, "doubts_on_the_cross_section": "The coupling along the line is very weak, as it is where symmetry forbids it, so other vibrations, or a band just past the edge, may carry the capture. The coupling was taken at a minimum beyond the stretch over which the curves follow one orbital, so it may be another orbital's. An attractive centre often captures much faster through its hydrogen-like states.", "direct_multiphonon_cross_section_at_300_K_cm²": {"HSE06": 2.5e-20, "DD-r²SCAN": 3.3e-19, "HISS": 5.4e-21, "r²SCAN": 4e-21}, "its_range_among_the_hybrids_in_decades": 1.8, "in_HSE06": {"coupling_eV_per_u½Å": 0.0024, "coupling_taken_at": "v_Hf(0)", "Sommerfeld_factor_at_300_K": 10.0, "coefficient_at_300_K_cm³_per_s": 1.5e-13, "cross_section_cm²": {"150 K": "under 1e-24", "450 K": 8.9e-19}, "its_activation_energy_near_300_K_eV": 0.28}}, "agreement_between_methods": {"the_level_lies": {"in the gap's lower half": "HSE06, DD-r²SCAN, HISS and r²SCAN"}, "the_lower_barrier_on_the_curves_is": {"the electron's": "HSE06, HISS and r²SCAN"}, "the_electron's_capture_is": {"inverted": "HSE06, DD-r²SCAN, HISS and r²SCAN"}, "the_hole's_capture_is": {"not inverted": "HSE06, DD-r²SCAN, HISS and r²SCAN"}, "range_of_λ_among_the_hybrids_as_percent_of_its_mean": 16}, "atoms_in_HSE06": {"orbital_that_takes_the_carrier": "By Löwdin's projections at x = 0.44 and one k-point, which can make like atoms differ, it has 41% on O1 (mostly p), 27% on O2 (mostly p) and 15% on O3 (mostly p), and 2% on the half of the atoms that is furthest from the defect.", "bonds_and_near_distances_that_change_most_Å_from_0_to_-1": ["O1–O2 1.423 → 2.996", "O1–Hf1 3.505 → 2.403", "O2–O3 2.299 → 3.103", "O2–Hf6 3.631 → 2.998", "O2–O7 4.033 → 4.468", "O8–O2 4.367 → 4.770", "Hf5–O2 2.221 → 1.976", "O2–Hf4 2.164 → 1.923", "Hf3–O3 2.124 → 2.263"], "columns": "atom | place at x = 0, in Å from the defect's middle | move to x = 1, in Å | moments at x = 0 and 1, in μB | Bader charges likewise", "nearest_atoms": ["O1 | 0.55 0.06 0.39 | -0.22 0.49 -0.91 | 0.00 0.58 | -0.07 -0.29", "O2 | 0.75 0.17 1.80 | -0.06 -0.08 0.63 | 0.00 0.00 | -0.73 -1.30", "O3 | 1.84 0.08 -0.22 | -0.25 0.13 -0.32 | 0.00 0.33 | -0.73 -0.53", "O4 | -1.39 2.83 -1.08 | 0.00 0.02 -0.01 | 0.00 0.00 | -1.42 -1.41", "O5 | -1.36 -1.92 1.48 | -0.01 0.01 -0.03 | 0.00 0.00 | -1.32 -1.32", "Hf1 | -0.12 1.88 -2.53 | 0.02 -0.05 0.03 | 0.00 0.01 | 2.74 2.75", "Hf2 | -2.63 1.83 0.27 | 0.02 0.01 0.00 | 0.00 0.00 | 2.74 2.74", "O6 | 1.47 -2.35 1.53 | -0.01 0.03 -0.02 | 0.00 0.00 | -1.33 -1.34", "O7 | 1.40 -2.42 -1.23 | -0.01 0.05 -0.01 | 0.00 0.01 | -1.35 -1.35", "O8 | -1.54 -1.99 -1.23 | 0.00 -0.01 -0.01 | 0.00 0.00 | -1.33 -1.33", "O9 | -3.23 0.14 -0.57 | 0.01 -0.01 0.01 | 0.00 0.00 | -1.39 -1.39", "O10 | 1.19 2.69 -1.09 | 0.03 0.09 -0.02 | 0.00 0.02 | -1.41 -1.40", "O11 | -1.88 0.82 1.92 | -0.05 0.01 0.04 | 0.00 0.00 | -1.38 -1.38", "Hf3 | 2.84 1.90 0.22 | 0.01 0.03 0.00 | 0.00 0.02 | 2.77 2.75", "Hf4 | -0.23 1.88 2.70 | 0.04 -0.11 0.03 | 0.00 0.00 | 2.78 2.75", "Hf5 | 2.47 -0.94 2.65 | -0.09 0.05 0.05 | 0.00 0.00 | 2.78 2.76", "Hf6 | 0.15 -0.87 5.22 | 0.03 0.01 -0.01 | 0.00 0.00 | 2.78 2.78"]}, "curves_in_HSE06": {"columns": "x | Q in u½Å | the cell's energy in eV above its own minimum, of v_Hf(0) | of v_Hf(-1). Brackets mark a point that the curve leaves out, as one charge's electrons are changing their state there or before it, and a dash one that wasn't obtained.", "points": ["-0.23 | -1.47 | 2.663 | (6.815)", "-0.18 | -1.16 | 1.449 | (5.596)", "-0.13 | -0.83 | 0.624 | (4.752)", "-0.10 | -0.61 | 0.305 | (4.408)", "0.00 | 0.00 | 0.000 | (3.876)", "0.11 | 0.71 | 0.227 | 2.963", "0.22 | 1.42 | 0.658 | 1.977", "0.33 | 2.13 | 1.084 | 1.359", "0.44 | 2.85 | 1.441 | 0.975", "0.56 | 3.56 | 1.707 | 0.696", "0.67 | 4.27 | 1.859 | 0.439", "0.78 | 4.98 | 1.953 | 0.205", "0.89 | 5.69 | 2.027 | 0.053", "1.00 | 6.40 | 2.112 | 0.000", "1.18 | 7.57 | (2.345) | 0.177", "1.33 | 8.49 | – | 0.664", "1.45 | 9.26 | – | 1.469", "1.55 | 9.96 | – | 2.676"]}, "host_crystal": {"primitive_cell_Å": ["0.0000 5.0301 0.0000", "0.0000 0.0000 5.0588", "5.2461 0.0000 0.0000"], "supercell_matrix": [[-2, 1, -1], [1, -2, -1], [-1, -2, 1]], "nearest_image_Å": 12.4, "means_over_directions_in_r²SCAN": {"optical_permittivity": 4.71, "static_permittivity": 21.6, "mean_longitudinal_optical_phonon_meV": 81}, "masses_of_one_band_and_valley_in_HSE06": {"electron": {"density_of_states": 1.9, "harmonic_mean": 1.8}, "hole": {"density_of_states": 3.5, "harmonic_mean": 1.9}}}, "notes_on_the_results": {"notes_with_values_in_HSE06_unless_they_name_another_method": ["The search for starts, in HSE06 or r²SCAN, met a state a little under its own lowest v_Hf(0), at this charge or another, in which the host had rearranged further or another defect had formed. That state wasn't taken as a start.", "At the other charge's structure v_Hf(0) has a lower electronic state than the one whose values are given: by 0.88 eV in HSE06 (net spin 2 μB), 1.09 eV in DD-r²SCAN (net spin 2 μB), 1.29 eV in HISS (net spin 2 μB) and 0.52 eV in r²SCAN (net spin 2 μB).", "When the lowest v_Hf(-1) was given a hole, it relaxed to a state 0.84 eV above the lowest v_Hf(0).", "In HSE06, DD-r²SCAN, HISS and r²SCAN the carrier changes its orbital on the defect between the minima. The curves keep to one orbital, so barriers beyond that change are less sure.", "In HSE06, DD-r²SCAN, HISS and r²SCAN an atom moves by over 0.6 Å, so one straight vibration describes the change only roughly."]}, "run_times": ["HSE06 relaxation and search for lower electronic states in our DFT code, 4 runs (143 atoms): 31 to 225 s each on one H200.", "HSE06 in our DFT code: both charges' relaxations, the points of both curves, and the searches for lower electronic states (143 atoms): 406 s on one H200.", "HSE06 relaxation of the perfect supercell, and band edges in the primitive cell, in our DFT code (144 atoms): 20 s on one H200.", "HSE06 electron–phonon couplings with the band edges in our DFT code (143 atoms): 79 s on one H200.", "DD-r²SCAN in our DFT code: both charges' relaxations, the points of both curves, and the searches for lower electronic states (143 atoms): 452 s on one H200.", "DD-r²SCAN relaxation of the perfect supercell, and band edges in the primitive cell, in our DFT code (144 atoms): 23 s on one H200.", "HISS in our DFT code: both charges' relaxations, the points of both curves, and the searches for lower electronic states (143 atoms): 498 s on one H200.", "HISS relaxation of the perfect supercell, and band edges in the primitive cell, in our DFT code (144 atoms): 46 s on one H200.", "r²SCAN in our DFT code: both charges' relaxations, the points of both curves, and the searches for lower electronic states (143 atoms): 2,386 s on 32 vCPUs (Intel Xeon).", "r²SCAN relaxation of the perfect supercell, and band edges in the primitive cell, in our DFT code (144 atoms): 34 s on 32 vCPUs (AMD EPYC)."]}